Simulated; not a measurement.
{"formula": "Li2TiV2O6", "space_group": "P-1", "property": "altermagnetism and spin splitting", "method": {"name": "r²SCAN+U (U = 1.4 eV on Ti and 1 eV on V)", "program": "dft", "known_error": "Its classing of a given order agreed with a second analysis for all 137 antiferromagnets in our tests, so it is as sure as the calculated order and structure."}, "notes": ["The remaining notes are on the crystal's structure and ground state.", "The crystal's structure is within 0.1 Å of space group C2/m.", "In our tests on oxides, the gap in r²SCAN with a U missed measured ones by 0.5 eV on average, and was about as often too wide as too narrow.", "r²SCAN+U can choose the wrong magnetic order, or give one to a crystal that really has none.", "With a U, an order of the d orbitals can distort a crystal far more than it really does."], "caution": "The crystal's structure or ground state is in some doubt; see the notes after the results.", "values": {"is_altermagnet": false, "largest_spin_moment_within_a_sphere_μB": 1.47}, "structure": {"cell": {"a": 2.955, "b": 5.967, "c": 6.512, "alpha": 102.8, "beta": 103.03, "gamma": 90.49}, "sites": [["Li", "2i", 0.3358, 0.1748, 0.6664], ["Ti", "1a", 0, 0, 0], ["V", "2i", 0.3315, 0.6494, 0.6762], ["O", "2i", 0.1642, 0.1024, 0.3161], ["O", "2i", 0.1766, 0.5852, 0.3566], ["O", "2i", 0.4976, 0.7833, 0.999]], "relaxed_in": "r²SCAN+U (U = 1.4 eV on Ti and 1 eV on V)", "starting_structure": "a calculated one from the Materials Project"}, "ground_state": {"method": "r²SCAN+U", "program": "dft", "energy_above_hull_meV_per_atom": 43, "magnetic_order": "antiferromagnetic"}, "notes_on_the_results": {"notes": ["In the calculated order, spins are parallel out to 2.90 Å, and opposed in all of the V–V pairs at 2.95 Å. The real crystal's pattern can be another.", "It isn't an altermagnet, since a translation takes one spin's atoms to the other's, which makes the two spins' bands the same at every k-point. None of the orders that were searched is one.", "The remaining notes are on the crystal's structure and ground state.", "The crystal's relaxation began in space group C2/m with 11 atoms in the primitive cell, and didn't keep that symmetry.", "Learned potentials relaxed some other structures of this formula and put them higher, and DFT didn't calculate them, so one may still be lower."]}}